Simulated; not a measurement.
{"material": "amorphous Al₀.₅Si₀.₅N₁.₁₇ on monolayer MoTe₂", "family": "amorphous insulators on monolayer channels", "design": {"channel": "MoTe2", "host": "Al", "guest": "Si", "share": 0.5, "nitrogen": 1}, "what": "one cell of amorphous Al₀.₅Si₀.₅N₁.₁₇", "formula": "Al30N70Si30", "method": "Quenched from the melt with the learned potential PET-MAD, which also gave the vibrations, and relaxed with its cell in r²SCAN (our DFT code). The gap with vibrations is from one snapshot, so its difference from the gap at rest is noisy. A gap is at Γ. It passes over one filled level for every 20 anions, and up to as many empty ones that are spread over fewer than ten atoms. The optical permittivity is from r²SCAN in VASP.", "check_against_measurements": {"summary": "This method failed its check, against 20 barriers for holes by photoemission on MoS₂ and WS₂ of one or more layers. A change of insulator was 1.31 eV off (root mean square), where 0.5 was allowed and predicting no change gives 1.28. The values were 1.0 eV off, and the worst, one each of TiO₂ and ZnO, 2.5 eV. Three changes of channel on silica were 0.95 eV off, against 0.57. Six conduction edges by internal photoemission were from 0.4 eV too low to 1.4 eV too high. These figures are from before hydrogen was tethered to the anions in the melt. The channel's gap, which the barrier for electrons subtracts, is unchecked, as are the density, the permittivity and the bonds.", "properties": {}}, "caveats": ["By our own rule, a cell is partly crystallised if its cations' strongest Bragg peak is over half a perfect crystal's. Glassy ones have 0.15 to 0.4 of it, and some lie between.", "The hybrid's gaps of these glasses can miss those of real films by about 2 eV either way. Silica's is 9.9 eV against a measured 8.9 (Afanas'ev and Stesmans, 2000)."], "quench_ps": 13.8, "partly_crystallised": false, "density_g_cm3": 2.706, "optical_permittivity_zz": 3.779, "gap_ev": {"r2scan": 3.13, "hse06": 3.981, "dielectric_dependent_pbe0": 4.847, "dielectric_dependent_pbe0_with_vibrations": 4.634}, "cations": {"Al": {"anions_around": 3.967, "median_bond_angstrom": 1.901}, "Si": {"anions_around": 3.933, "median_bond_angstrom": 1.747}}, "largest_force_left_ev_angstrom": 0.031, "structure_from_learned_potential": {"lattice_angstrom": [[11.76, 0.0, 0.0], [0.0, 11.76, 0.0], [0.0, 0.0, 11.76]], "sites_fractional": [["N", 0.6584, 0.5398, 0.3795], ["Al", 0.031, 0.1398, 0.0976], ["Al", 0.5565, 0.4747, 0.2764], ["Si", 0.5648, 0.8958, 0.9962], ["N", 0.1724, 0.2023, 0.0701], ["N", 0.1916, 0.4768, 0.0154], ["N", 0.6649, 0.5597, 0.0262], ["N", 0.3388, 0.5506, 0.3846], ["Al", 0.1741, 0.1041, 0.9282], ["N", 0.965, 0.292, 0.055], ["Al", 0.7988, 0.5723, 0.2937], ["N", 0.0489, 0.0158, 0.9928], ["N", 0.7424, 0.5184, 0.7868], ["Si", 0.2392, 0.8905, 0.7133], ["N", 0.3644, 0.2311, 0.7647], ["N", 0.6994, 0.6005, 0.5821], ["Si", 0.228, 0.6198, 0.4588], ["Si", 0.8702, 0.2939, 0.939], ["Al", 0.483, 0.488, 0.7483], ["N", 0.1309, 0.3542, 0.6647], ["N", 0.9829, 0.7343, 0.5698], ["N", 0.044, 0.4653, 0.254], ["Si", 0.5384, 0.6388, 0.0626], ["N", 0.9386, 0.3726, 0.8309], ["N", 0.9411, 0.2002, 0.6701], ["Al", 0.3634, 0.965, 0.8624], ["N", 0.1142, 0.5322, 0.4968], ["N", 0.5363, 0.6376, 0.7631], ["Al", 0.9382, 0.945, 0.9089], ["Si", 0.4702, 0.8151, 0.3744], ["Al", 0.9402, 0.3932, 0.1716], ["Si", 0.6758, 0.4749, 0.9031], ["N", 0.5434, 0.4198, 0.8836], ["Si", 0.405, 0.2109, 0.9007], ["Si", 0.525, 0.3369, 0.0047], ["N", 0.5136, 0.7124, 0.4663], ["Al", 0.8531, 0.6358, 0.5423], ["Al", 0.9168, 0.2471, 0.5202], ["N", 0.8139, 0.7187, 0.2244], ["Al", 0.2432, 0.638, 0.0337], ["N", 0.2787, 0.382, 0.2282], ["N", 0.3585, 0.0879, 0.9611], ["Al", 0.3416, 0.4743, 0.9438], ["Al", 0.2476, 0.3413, 0.7626], ["Si", 0.1473, 0.3772, 0.5263], ["N", 0.9356, 0.6084, 0.8815], ["N", 0.491, 0.1866, 0.583], ["Si", 0.7208, 0.1715, 0.4166], ["N", 0.6413, 0.9738, 0.8953], ["Al", 0.4335, 0.7264, 0.8516], ["N", 0.8363, 0.158, 0.8982], ["N", 0.8659, 0.1549, 0.4068], ["N", 0.872, 0.9783, 0.7552], ["Si", 0.0054, 0.4757, 0.3939], ["N", 0.1648, 0.7417, 0.3964], ["Al", 0.0554, 0.9329, 0.2402], ["Si", 0.639, 0.1709, 0.6023], ["Al", 0.9856, 0.8703, 0.6821], ["Si", 0.044, 0.6012, 0.621], ["Al", 0.1166, 0.3309, 0.99], ["N", 0.3234, 0.4914, 0.7831], ["Si", 0.3991, 0.1245, 0.6719], ["N", 0.3754, 0.3257, 0.9915], ["N", 0.129, 0.8916, 0.6075], ["N", 0.4448, 0.8588, 0.9277], ["N", 0.5551, 0.9218, 0.3618], ["N", 0.0215, 0.3436, 0.4599], ["N", 0.8932, 0.5593, 0.4129], ["N", 0.3588, 0.9927, 0.6947], ["Al", 0.3779, 0.6321, 0.2543], ["Si", 0.072, 0.8176, 0.4833], ["N", 0.9754, 0.8865, 0.3755], ["N", 0.4195, 0.1757, 0.1785], ["Si", 0.8893, 0.5037, 0.7856], ["N", 0.2342, 0.6378, 0.1891], ["Al", 0.2991, 0.2621, 0.1341], ["N", 0.6065, 0.7688, 0.054], ["N", 0.8029, 0.4483, 0.201], ["N", 0.5088, 0.5935, 0.1952], ["N", 0.7527, 0.3708, 0.9751], ["N", 0.5823, 0.3675, 0.1401], ["N", 0.8352, 0.8306, 0.97], ["N", 0.9847, 0.0642, 0.2231], ["N", 0.1664, 0.8673, 0.167], ["N", 0.5524, 0.9926, 0.1072], ["Si", 0.0658, 0.6829, 0.8582], ["N", 0.7586, 0.7503, 0.7637], ["Si", 0.4654, 0.098, 0.0704], ["N", 0.3631, 0.7851, 0.2917], ["Al", 0.442, 0.3241, 0.52], ["Al", 0.1773, 0.4874, 0.1795], ["Si", 0.7093, 0.4339, 0.0991], ["N", 0.9934, 0.8077, 0.8213], ["Al", 0.6711, 0.1264, 0.8869], ["N", 0.7046, 0.2873, 0.5168], ["N", 0.6456, 0.1594, 0.2957], ["N", 0.1335, 0.2484, 0.8514], ["N", 0.5068, 0.4535, 0.5888], ["N", 0.7758, 0.9545, 0.3059], ["Si", 0.2226, 0.7699, 0.2564], ["Al", 0.6196, 0.01, 0.2487], ["Al", 0.1484, 0.8813, 0.9965], ["N", 0.2996, 0.6252, 0.581], ["Si", 0.2677, 0.6269, 0.7191], ["N", 0.4042, 0.6205, 0.983], ["Al", 0.6581, 0.4467, 0.5209], ["Al", 0.7389, 0.8981, 0.8105], ["Al", 0.6827, 0.9286, 0.4487], ["N", 0.1464, 0.7289, 0.9644], ["N", 0.7533, 0.7759, 0.4493], ["N", 0.307, 0.7614, 0.7595], ["Si", 0.3329, 0.4015, 0.3552], ["Al", 0.7568, 0.7494, 0.0815], ["Si", 0.6748, 0.6369, 0.7248], ["N", 0.1243, 0.618, 0.7395], ["Al", 0.4346, 0.5847, 0.5215], ["N", 0.2831, 0.344, 0.482], ["Si", 0.6501, 0.6672, 0.4599], ["Si", 0.8951, 0.0404, 0.3296], ["Si", 0.8318, 0.8171, 0.3279], ["N", 0.5459, 0.1953, 0.9624], ["Al", 0.5305, 0.25, 0.2543], ["Si", 0.8671, 0.736, 0.8628], ["N", 0.6874, 0.0651, 0.5172], ["N", 0.206, 0.9519, 0.8505], ["Si", 0.8409, 0.1268, 0.7512], ["Si", 0.031, 0.2891, 0.748], ["N", 0.4778, 0.3594, 0.3611], ["N", 0.923, 0.5344, 0.6497], ["N", 0.6957, 0.1583, 0.7327]]}, "structure_after_r2scan": {"lattice_angstrom": [[12.04, -0.083, -0.03], [-0.083, 11.435, 0.067], [-0.03, 0.067, 11.735]], "sites_fractional": [["N", 0.6605, 0.5372, 0.3759], ["Al", 0.033, 0.1415, 0.0982], ["Al", 0.5553, 0.4762, 0.2755], ["Si", 0.5654, 0.8978, 0.9922], ["N", 0.1739, 0.2009, 0.0703], ["N", 0.194, 0.4776, 0.0162], ["N", 0.6696, 0.5611, 0.0314], ["N", 0.3356, 0.5531, 0.3864], ["Al", 0.1726, 0.1045, 0.9306], ["N", 0.969, 0.2931, 0.0534], ["Al", 0.8005, 0.5664, 0.295], ["N", 0.044, 0.0165, 0.9936], ["N", 0.7436, 0.5151, 0.7873], ["Si", 0.2347, 0.8925, 0.7176], ["N", 0.3636, 0.233, 0.7669], ["N", 0.7005, 0.5969, 0.5805], ["Si", 0.2281, 0.6237, 0.4607], ["Si", 0.8722, 0.2909, 0.9406], ["Al", 0.4833, 0.4889, 0.7498], ["N", 0.1322, 0.3528, 0.6633], ["N", 0.9817, 0.7343, 0.569], ["N", 0.0452, 0.4704, 0.2507], ["Si", 0.5364, 0.639, 0.0626], ["N", 0.938, 0.3679, 0.8299], ["N", 0.9431, 0.199, 0.6691], ["Al", 0.3565, 0.9631, 0.868], ["N", 0.1147, 0.5336, 0.4969], ["N", 0.5406, 0.642, 0.7608], ["Al", 0.9314, 0.9525, 0.9091], ["Si", 0.4736, 0.8164, 0.3711], ["Al", 0.9426, 0.3942, 0.1702], ["Si", 0.6794, 0.4744, 0.9058], ["N", 0.5481, 0.4229, 0.8853], ["Si", 0.4052, 0.2117, 0.9026], ["Si", 0.5241, 0.3398, 0.0068], ["N", 0.517, 0.7098, 0.4629], ["Al", 0.8533, 0.6311, 0.5411], ["Al", 0.9362, 0.2374, 0.5167], ["N", 0.8127, 0.7154, 0.2208], ["Al", 0.2466, 0.6427, 0.0332], ["N", 0.276, 0.3803, 0.2305], ["N", 0.3573, 0.0875, 0.9659], ["Al", 0.3377, 0.4757, 0.9446], ["Al", 0.2466, 0.3401, 0.7618], ["Si", 0.1521, 0.3757, 0.5251], ["N", 0.9359, 0.6048, 0.8807], ["N", 0.491, 0.1819, 0.5874], ["Si", 0.7195, 0.1749, 0.4186], ["N", 0.6415, 0.9732, 0.8905], ["Al", 0.4359, 0.7274, 0.848], ["N", 0.8358, 0.1519, 0.8989], ["N", 0.8623, 0.1581, 0.4081], ["N", 0.8703, 0.9777, 0.752], ["Si", 0.0093, 0.4762, 0.3915], ["N", 0.1644, 0.7481, 0.398], ["Al", 0.0526, 0.935, 0.241], ["Si", 0.6368, 0.1706, 0.6025], ["Al", 0.9834, 0.8729, 0.6828], ["Si", 0.0424, 0.5991, 0.621], ["Al", 0.1179, 0.3324, 0.9902], ["N", 0.3239, 0.4913, 0.7836], ["Si", 0.3965, 0.124, 0.6745], ["N", 0.3785, 0.3282, 0.9941], ["N", 0.1257, 0.8949, 0.6107], ["N", 0.4465, 0.8607, 0.9262], ["N", 0.5618, 0.9217, 0.3562], ["N", 0.0334, 0.338, 0.4527], ["N", 0.8959, 0.5545, 0.4123], ["N", 0.351, 0.9913, 0.6975], ["Al", 0.3754, 0.6356, 0.255], ["Si", 0.0701, 0.8212, 0.4843], ["N", 0.9716, 0.8882, 0.3749], ["N", 0.4192, 0.1735, 0.1806], ["Si", 0.8874, 0.5002, 0.7844], ["N", 0.2369, 0.6427, 0.1888], ["Al", 0.2998, 0.2598, 0.1349], ["N", 0.6069, 0.769, 0.0503], ["N", 0.8068, 0.4396, 0.2029], ["N", 0.5023, 0.5961, 0.1957], ["N", 0.7558, 0.3673, 0.9777], ["N", 0.5832, 0.3679, 0.1422], ["N", 0.8298, 0.8293, 0.9645], ["N", 0.9866, 0.0716, 0.2272], ["N", 0.1634, 0.8734, 0.1682], ["N", 0.5561, 0.9938, 0.1052], ["Si", 0.0645, 0.6813, 0.8587], ["N", 0.7637, 0.7484, 0.7593], ["Si", 0.4652, 0.0966, 0.0719], ["N", 0.361, 0.7925, 0.2966], ["Al", 0.4427, 0.3219, 0.521], ["Al", 0.1782, 0.4883, 0.18], ["Si", 0.7125, 0.4282, 0.1026], ["N", 0.9937, 0.8095, 0.8231], ["Al", 0.6702, 0.1289, 0.8849], ["N", 0.6898, 0.2883, 0.5142], ["N", 0.6478, 0.1629, 0.2953], ["N", 0.1336, 0.2498, 0.8517], ["N", 0.504, 0.455, 0.5897], ["N", 0.7771, 0.9567, 0.3005], ["Si", 0.2234, 0.7764, 0.2584], ["Al", 0.627, 0.0116, 0.2437], ["Al", 0.1391, 0.8814, 0.9979], ["N", 0.2996, 0.6273, 0.5828], ["Si", 0.2643, 0.626, 0.7206], ["N", 0.4051, 0.6211, 0.982], ["Al", 0.6519, 0.4456, 0.5209], ["Al", 0.7406, 0.8948, 0.8146], ["Al", 0.685, 0.9272, 0.4456], ["N", 0.1435, 0.7264, 0.9661], ["N", 0.7545, 0.7746, 0.4457], ["N", 0.3042, 0.7618, 0.7635], ["Si", 0.3324, 0.4006, 0.3563], ["Al", 0.7526, 0.7387, 0.076], ["Si", 0.6768, 0.6354, 0.7229], ["N", 0.1231, 0.6165, 0.7392], ["Al", 0.431, 0.586, 0.5225], ["N", 0.2854, 0.3408, 0.485], ["Si", 0.6513, 0.6654, 0.4571], ["Si", 0.8939, 0.0435, 0.3282], ["Si", 0.8307, 0.8159, 0.3238], ["N", 0.5438, 0.1958, 0.9615], ["Al", 0.5287, 0.2473, 0.2575], ["Si", 0.8696, 0.7348, 0.8598], ["N", 0.6873, 0.0628, 0.5194], ["N", 0.2031, 0.9538, 0.8556], ["Si", 0.8388, 0.1278, 0.7489], ["Si", 0.0322, 0.289, 0.748], ["N", 0.4736, 0.3595, 0.3611], ["N", 0.9232, 0.5292, 0.6485], ["N", 0.6983, 0.1651, 0.7321]]}, "run_times": ["r²SCAN and HSE06 on the channel in our DFT code, 2 runs (3 to 12 atoms): 17 to 235 s each on 16 vCPUs (AMD EPYC, Intel Xeon).", "melt, quench and vibrations of the glass with PET-MAD, 6 runs (130 atoms): 1,259 to 3,785 s each on 4 vCPUs (AMD EPYC, Intel Xeon).", "r²SCAN relaxation of the glass in our DFT code, 5 runs (130 atoms): 117 to 394 s each on 16 vCPUs (AMD EPYC, Intel Xeon).", "levels of the glass in our DFT code, once with HSE06 and twice with dielectric-dependent PBE0, 5 runs (130 atoms): 137 to 277 s each on 16 vCPUs (AMD EPYC, Intel Xeon).", "r²SCAN relaxation of the glass in our DFT code, with no result: 255 s on 16 vCPUs (Intel Xeon).", "melt and quench of the film with PET-MAD, 16 runs (197 atoms): 2,802 to 4,890 s each on 4 vCPUs (AMD EPYC).", "relaxation of the sheet on the film with PET-MAD and D3, 16 runs (233 atoms): 451 to 1,094 s each on 4 vCPUs (AMD EPYC).", "r²SCAN+rVV10 relaxation of the stack in our DFT code, 16 runs (233 atoms): 116 to 344 s each on 16 vCPUs (AMD EPYC, Intel Xeon)."]}